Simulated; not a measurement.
{"formula": "Cr2GaC", "space_group": "P6_3/mmc", "property": "the elastic constants, and the bulk, shear and Young's moduli", "method": {"name": "small strains, starting from the crystal as relaxed in revTPSS", "program": "VASP 6.6.1", "run_in": "revTPSS", "as_run": ["VASP strained the relaxed crystal, in revTPSS."], "in_general": "The cell is strained slightly along each independent direction, its atoms are relaxed, and the elastic constants are read from the stresses, in the ground state's own method and magnetic order. The moduli are Hill's means for a dense polycrystal at 0 K. They say how a perfect crystal gives at first, and nothing of when it yields or breaks. Our DFT code, VASP or ABINIT gives the forces and stresses, and our own scripts fit the constants to them. Outside our DFT code they also relax the atoms, and they correct VASP's stress for its cutoff."}, "notes": ["VASP strained the relaxed crystal, in revTPSS."], "caution": "Some of these results are doubtful; see the notes after them.", "structure": {"cell": {"a": 2.843, "c": 12.47}, "sites": [["Cr", "4f", "1/3", "2/3", 0.5859], ["Ga", "2c", "1/3", "2/3", 0.25], ["C", "2a", 0, 0, 0]], "relaxed_in": "revTPSS", "starting_structure": "a calculated one from the Materials Project"}, "values": {"bulk_modulus_in_GPa": null, "shear_modulus_in_GPa": null, "Young's_modulus_in_GPa": null}, "notes_on_the_results": {"notes": ["Stiffness: no reliable result. A strained cell lies 1.9 meV per atom higher than it would if its stress were linear in the strain, so the stresses give no reliable elastic constants. That can happen where a strain lets an open shell's orbitals or spins settle into another state, or where the crystal is near an instability.", "A linear fit to the stresses all the same gives, in GPa, C₁₁ = 338, C₁₂ = 79.4, C₁₃ = 115, C₃₃ = 339, C₄₄ = 142 (atoms relaxed under strains of about 2%, x along a and y in the plane of a and b, averaged over magnetic domains). Hill's mean of those gives a bulk modulus of 181 GPa and a shear modulus of 129 GPa. These numbers may be far off, and don't count as results."]}, "run_times": {"this_calculation": ["The learned potential PET-OMat, finite-difference Hessian to precondition DFT's relaxation, 7 runs (16 atoms): 10 to 11 s each on 4 vCPUs (Intel Xeon), summing to 72 s.", "VASP, revTPSS relaxation in a fixed cell for the elastic constants, 7 runs (16 atoms, 1,200 k-points, spin-polarised): from 49 min (2 steps) to 2.8 h (3 steps) on 32 vCPUs, summing to 15 h.", "Together these used 466 vCPU-hours."]}}